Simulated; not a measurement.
{"step": "NiF* → Ni* + F*", "face": "δ-Ni₂Si(100)", "about": "Part of a network of reactions for the thermal atomic layer deposition of Ni2Si on itself. The slab was cut from the crystal at rev-vdW-DF2's lattice (a = 5.016, b = 3.715, c = 7.040 Å), and is 6.9 Å thick, with its lowest 44% of atoms held and Ni outermost. In rev-vdW-DF2 it had the lowest surface energy, by only 1 to 3%, of 57 endings of 9 low-index faces that aren't polar, each in its smallest cell, at chemical potentials midway between those of the film's equilibria with its two neighbouring solids. In rev-vdW-DF2's tests of this slab with Cl, CO and an adatom, a finer k-mesh than the energies' moved an energy of adsorption by up to 0.007 eV (0.5%), a wider cell (where the site was the same) by 0.009 eV (0.7%), and more held layers by 0.07 eV (5.0%), where the percentages are of those energies' mean size. The film is taken to be this form of the crystal, though it may grow in another, or be amorphous.", "method": "Plane-wave PAW DFT in our DFT code. rev-vdW-DF2 made the structures and vibrations, from starts that learned potentials proposed, and r²SCAN+rVV10, optB88-vdW and RPBE are single points on those structures. optB88-vdW is close kin to rev-vdW-DF2, so their agreement shows little, and RPBE has no dispersion, so it binds large fragments too weakly. A star marks what is adsorbed. Each fragment is alone in its cell on a clean face, where a film that grows is crowded and rough. Energies are electronic, with no zero-point energy unless they say so. The slab is Ni48Si24, with its lowest 32 atoms held, in a cell of 1.05 nm² by 22.5 Å, with a dipole correction. Its k-mesh is 2×2 shifted for structures and 3×3 for energies, which are extrapolated from a Gaussian smearing of 0.2 eV. Each energy had a search for lower electronic states. rev-vdW-DF2's also tested for a magnet, and the other methods have spin only where it found one. Wavenumbers are with the slab held still, so by the reduced mass the stretch of a bond to one of its atoms is too low, by up to about half where that atom is much the lighter. Reactants and products are each at their lowest found, and apart, from runs that aren't among those timed here. Atoms count as bonded within 1.22 times the sum of their covalent radii plus 0.1 Å, and hollows of different stacking aren't told apart.", "search": "The learned potential PET-MAD began 18 scans and 40 guesses with the bonds half made, and refined the lowest, which it also tried at 24 other places. Another learned potential climbed from 32 copies of the lowest tops. DFT tried 2 of the lowest paths, and a lower one may exist. Moves between sites and conformers are taken to be faster than the step. One calculator jumped between all these structures, which is the likely cause of any warning on its trajectory's energy.", "known_errors": ["Against 15 barriers of small molecules on Ru, Rh, Ir and NiAl, derived from measurements (three are those of functionals that match molecular beams, one of them RPBE), the mean absolute error was 0.41 eV (46% of the mean size) in rev-vdW-DF2, 0.50 (55%) in r²SCAN+rVV10, 0.35 (39%) in optB88-vdW and 0.16 (18%) in RPBE. On average rev-vdW-DF2 put the 7 from the gas 0.56 eV (77%) too low, the 5 splittings on the surface 0.29 eV (31%) too low and the 3 recombinations 0.28 eV (22%) too high. In rev-vdW-DF2, 29 differences between them of over 0.2 eV (0.87 on average) were 58% off, and 86% had the right sign. So rev-vdW-DF2 missed our pass mark (0.2 eV and 25%, with differences under 50% off and 85% right in sign). RPBE met it. Trends between faces are barely tested. No measured case had a halogen, a precursor or a large ligand, or was on Mo or a silicide.", "In all 26 whole reactions that were checked against tabulated enthalpies (of metal halides, carbonyls and RuO₄), all four methods put the way from the gaseous precursor to the film too far uphill, by a mean 1.6 to 1.9 eV a molecule (47% to 57% of the mean size). Their spread doesn't show this error, and how it's shared among the steps is unknown.", "A random 162 steps were searched again on PET-MAD alone, about three times as hard and from another seed. In rev-vdW-DF2 its top was over 0.1 eV lower (about 14% of a typical barrier) in 24, and that much higher in 11. Only 10 of the lower ones were converged saddles that lead to the products, and those were at most 0.5 eV lower.", "As a test of the program alone, VASP made r²SCAN+rVV10 single points on the same structures for 1099 steps of smaller fragments without spin. Its barriers differed from our DFT code's by a mean 0.004 eV (0.6% of their mean size), and by at most 0.03."], "outcome": "The top is a saddle that was converged on DFT's forces, with a negative curvature along its mode. DFT relaxations from its two sides gave the structures before and after it. Those could stop at 0.05 eV/Å, so either may be a shelf and no true minimum. The saddle's mode hardly changes the reacting Ni–F distance, so it's mainly another motion, such as a turn, a slide or an approach to the slab.", "top_above_the_reactants_eV": {"rev-vdW-DF2": 0.16, "r²SCAN+rVV10": 0.3, "optB88-vdW": 0.14, "RPBE": 0.12, "range": "0.18 eV, 100% of their mean size (0.16 eV without RPBE)"}, "reaction_energy_eV": {"rev-vdW-DF2": -0.61, "r²SCAN+rVV10": -0.46, "optB88-vdW": -0.68, "RPBE": -0.62, "range": "0.22 eV, 37% of their mean size (0.22 eV without RPBE)", "signs": "agree"}, "rates": {"about": "By transition-state theory, at kT/h over the highest in free energy of the top and the two sides, with no tunnelling, diffusion or count of equivalent paths. Where two fragments meet, a constant is per site, and is to be multiplied by both coverages. The adsorbate's atoms vibrate harmonically on a rigid slab, with imaginary modes and those under 50 cm⁻¹ raised to that, which understates the entropy of what is loosely bound.", "°C": [200, 300, 400], "forward": {"rev-vdW-DF2_zero_point_change_to_the_top_eV": -0.01, "rev-vdW-DF2_prefactor_over_the_top_at_300_°C_per_s": "5.8e+12", "log10_rate_constant_per_s": {"rev-vdW-DF2": [11.1, 11.4, 11.6], "r²SCAN+rVV10": [9.6, 10.2, 10.6], "optB88-vdW": [11.4, 11.7, 11.8], "RPBE": [11.6, 11.8, 12.0], "range": [2.0, 1.6, 1.4], "range_without_RPBE": [1.8, 1.5, 1.2]}}, "backward": {"rev-vdW-DF2_zero_point_change_to_the_top_eV": -0.02, "rev-vdW-DF2_prefactor_over_the_top_at_300_°C_per_s": "6.6e+12", "log10_rate_constant_per_s": {"rev-vdW-DF2": [4.8, 6.2, 7.2], "r²SCAN+rVV10": [4.8, 6.2, 7.2], "optB88-vdW": [4.2, 5.8, 6.8], "RPBE": [5.1, 6.5, 7.5], "range": [0.9, 0.7, 0.7], "range_without_RPBE": [0.6, 0.4, 0.4]}}}, "in_rev-vdW-DF2": {"apart": {"NiF*": "Ni to 3 Ni and 2 Si; F to 1 Ni", "Ni*": "Ni to 4 Ni and 3 Si", "F*": "F to 1 Si"}, "along_the_path": {"before": {"eV_against_the_top_on_the_structures_mesh": -0.17, "parting_Ni1–F2_Å": 1.77, "bonded": "Ni to 3 Ni and 3 Si"}, "top": {"eV_against_the_top_on_the_structures_mesh": 0.0, "parting_Ni1–F2_Å": 1.84, "bonded": "Ni to 4 Ni and 3 Si"}, "after": {"eV_against_the_top_on_the_structures_mesh": -0.54, "parting_Ni1–F2_Å": 3.09, "bonded": "Ni to 4 Ni and 3 Si; F to 1 Si"}}, "at_the_top": {"bonds_to_the_slab_Å": {"Ni1–Si(s)": [2.33, 2.34, 2.71], "Ni1–Ni(s)": [2.42, 2.54, 2.56, 2.75]}, "own_bonds_Å": {"Ni1–F2": 1.84}, "bader_charge_e": -0.46, "bader_charges_e": {"Ni1": 0.21, "F2": -0.67}, "work_function_eV": {"clean": 4.95, "with_it": 5.43}, "d_band_centre_of_the_bonded_atoms_when_clean_eV": -1.71, "largest_move_of_a_slab_atom_Å": 0.25, "wavenumbers_cm-1": "110i 70 108 151 184 503", "structure_Å": "Ni1 0.00 0.00 0.42; F2 1.20 -0.35 1.77; Ni(s) -0.21 -0.17 -1.98; Ni(s) 1.47 1.57 -1.29; Si(s) -1.80 -1.85 -0.39; Si(s) -0.72 1.99 -0.58; Si(s) 2.03 -0.58 -0.57; Ni(s) -2.28 0.31 -0.69; Ni(s) 0.40 -2.23 -0.72"}}, "run_times": ["a search for a fragment's poses with the learned potential PET-MAD (74 atoms): 130 s on 16 vCPUs (AMD EPYC).", "a search for a step's saddles with the learned potential PET-MAD (74 atoms): 1,140 s on 16 vCPUs (AMD EPYC).", "rev-vdW-DF2 search for a saddle and its ends in our DFT code, with the learned potential PET-MAD choosing the steps (74 atoms): 1,167 s on 16 vCPUs (Intel Xeon).", "rev-vdW-DF2 relaxation of a slab in our DFT code (72 atoms): 23 s on 16 vCPUs (AMD EPYC).", "rev-vdW-DF2 single point on a slab in our DFT code, with a search for lower electronic states, 3 runs (72 to 74 atoms): 21 to 225 s each on 16 vCPUs (AMD EPYC).", "r²SCAN+rVV10 single point on a slab in our DFT code, with a search for lower electronic states, 2 runs (72 to 74 atoms): 89 to 369 s each on 16 vCPUs (AMD EPYC, Intel Xeon).", "optB88-vdW single point on a slab in our DFT code, with a search for lower electronic states, 2 runs (72 to 74 atoms): 32 to 42 s each on 16 vCPUs (AMD EPYC).", "RPBE single point on a slab in our DFT code, with a search for lower electronic states, 2 runs (72 to 74 atoms): 26 to 62 s each on 16 vCPUs (AMD EPYC, Intel Xeon).", "searches for saddles and their ends with a learned potential, and not DFT (74 atoms): 22 s on one shared H100.", "rev-vdW-DF2 force constants of an adsorbate by finite differences in our DFT code (74 atoms): 213 s on 16 vCPUs (AMD EPYC)."]}